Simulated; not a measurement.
{"formula": "MnCo2", "space_group": "I4/mmm", "property": "relaxed structure and formation energy", "method": {"name": "r²SCAN", "program": "dft", "known_error": "On magnetic metals in our tests, it missed measured formation enthalpies by 0.08 eV per atom and volumes by 2% on average. Its competing phases and elements may have used any of our builds. Put on one zero, their energies agreed within 0.13 meV per atom in nine of ten, but about one magnetic run in fifty ended in another state."}, "notes": ["A learned potential took the relaxation's first steps, and DFT finished it. No distortion of lower symmetry was looked for, except any that an order of spins or orbitals brings, so the crystal may be unstable against one.", "The hull is built from a list of measured and predicted phases of these elements, in the same method. Most of those were relaxed by a learned potential and then loosely by DFT, which in a few left the potential's cell as it was.", "In our tests the cohesive energies of 22 transition metals missed by 0.4 eV per atom on average, and a compound carries its elements' errors in proportion.", "The states at the Fermi level are averaged over about 0.1 eV.", "The formation energy is relative to antiferromagnetic δ-Mn (lower in r²SCAN than its usual form) and ferromagnetic fcc Co (lower in r²SCAN than its usual form).", "r²SCAN puts the magnetic metals Cr, Fe and Co too low in energy beside many of their compounds, so one that has been made can seem unstable, most of all where that element is among its competing phases. In our tests, the formation energies of CoSb, Co₂P, Zr₂Co, HfCo₂, FeGe, FeSi and Cr₃Si lay about 0.1 to 0.2 eV per atom above measured ones, but those of Pt's alloys with Cr or Fe (CrPt₃, FePt, FePt₃ and Fe₃Pt) lay about as far below.", "r²SCAN can give a metal moments that are too large, or that the real one lacks, and can choose the wrong order.", "r²SCAN's large moments on Mn made several metals' volumes over 5% too large in our tests."], "values": {"formation_energy_eV_per_atom": -0.138, "energy_above_hull_meV_per_atom": 13, "cohesive_energy_eV_per_atom": 4.37, "band_gap_eV": 0.0, "states_at_fermi_level_per_eV_per_atom": 0.34, "unenhanced_sommerfeld_coefficient_mJ_per_K2_per_mol_of_atoms": 0.8, "density_g_per_cm3": 8.13, "volume_Å3_per_atom": 11.76, "magnetic_order": "ferromagnetic", "kind_of_order_is_decided_in_this_method": true, "net_moment_μB_per_formula_unit": 7.11, "dimensions_of_bonding": 3, "is_polar": false, "nearest_neighbours_Å": {"Co–Co": 2.39, "Mn–Co": 2.53}, "neighbours": {"Mn": "10 Co (8 at 2.53 and 2 at 2.81 Å) and 4 Mn at 2.85 Å", "Co": "8 Co (4 at 2.39 and 4 at 2.85 Å) and 5 Mn (4 at 2.53 and 1 at 2.81 Å)"}, "lowest_mixture_of_other_formulas": [{"formula": "Mn2Co", "space_group": "I4/mmm", "share_of_atoms": 0.5, "formation_energy_eV_per_atom": -0.227, "structure_is_from": "our own calculations"}, {"formula": "Co", "share_of_atoms": 0.5}], "energy_above_that_mixture_meV_per_atom": -25}, "structure": {"cell": {"a": 2.853, "c": 8.674}, "sites": [["Mn", "2a", 0, 0, 0], ["Co", "4e", 0, 0, 0.3243]], "relaxed_in": "r²SCAN", "before_relaxation": {"source": "a calculated one from the Alexandria database", "space_group": "I4/mmm", "cell": {"a": 2.854, "c": 8.731}, "sites": [["Mn", "2a", 0, 0, 0], ["Co", "4e", 0, 0, 0.3281]]}}, "notes_on_the_results": {"notes": ["The crystal lies 13 meV per atom above another structure of this formula, one from our own calculations in space group Cmmm. That structure has a formation energy of −0.151 eV per atom and 11.6 Å³ per atom, and is listed with 6 atoms in its primitive cell. On its own mesh of k-points, that structure's gap is zero in r²SCAN."]}, "run_times": {"relaxation_and_ground_state": ["The learned potential PET-OMat, first guess at the structure, which DFT may not use (3 atoms): 9 s on 4 vCPUs (AMD EPYC).", "r²SCAN single point, 13 runs (spin-polarised): from 5 s (3 atoms, 243 k-points) to 14 s (6 atoms, 1,296 k-points) on 4 vCPUs (AMD EPYC), summing to 2.1 min.", "r²SCAN single point, 3 runs (spin-polarised): from 12 s (12 atoms, 432 k-points, light settings) to 15 s (12 atoms, 640 k-points) on 16 vCPUs (AMD EPYC), summing to 41 s.", "r²SCAN relaxation, 2 runs (spin-polarised): 13 s (3 atoms, 972 k-points, 6 steps) and 21 s (6 atoms, 486 k-points, 8 steps) on 4 vCPUs (AMD EPYC).", "r²SCAN relaxation, 5 runs (spin-polarised): from 10 s (6 atoms, 525 k-points, 4 steps) to 20 s (12 atoms, 320 k-points, 7 steps) on 16 vCPUs (AMD EPYC), summing to 76 s.", "r²SCAN single point with band energies (3 atoms, 6,561 k-points, bands at 544 k-points, spin-polarised): 11 s on 16 vCPUs (AMD EPYC).", "Together these used 45 vCPU-minutes."]}}